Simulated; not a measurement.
{"formula": "HfZrTiNi3PdAs4", "space_group": "Pm", "property": "orbital make-up of the electronic states", "method": {"name": "r²SCAN, with Löwdin's projections of the states", "program": "our DFT code", "known_error": "In our tests on 61 crystals, our DFT code and VASP agreed within 0.05 eV on a centre and 1 point on a share nine times in ten, but another choice of orbitals often changes a share by 10 to 60% of itself, and typically moves a centre by 0.1 eV, or by 0.3 for an early metal's d and 0.7 for a metal's p."}, "notes": ["Our DFT code projects the states on free atoms' orbitals, made orthogonal by Löwdin's method, and our own script averages over energy, so counts and shares are approximate.", "A shell's centre is the mean energy of the middle 80% of its filled states, over all its element's atoms, and its marks are the means around their 10% and 90% points. Its count includes its share of the bonds, so a formally empty shell has one too.", "Energies are from the Fermi level, and states are counted down to −12 eV, or −17 for Hf 5d, Zr 4d, Ti 3d, As 4s and As 4p. A shell may have gaps between its marks, so its centre is a mean and needn't be a level. Weight in a distant band can pull a mark far out, and the centre too.", "Densities of states are of both spins, and are converged to about 5%, except beside narrow peaks and in dips. Those at the Fermi level are averaged over about 0.1 eV, so beside a steep edge they take in its tail.", "The rest of the states lies in shells that aren't named, such as most elements' outer s, or in no orbital, as between the atoms. Most metals' empty p shells aren't projected on, so their neighbours' counts and shares take in part of that weight.", "These states are calculated without spin–orbit coupling, which would split Hf 5d."], "values": {"filled_shells": {"Hf 5d": {"electrons_per_atom": 3.2, "centre_eV": -3.35, "lower_mark_eV": null, "upper_mark_eV": -0.8}, "Zr 4d": {"electrons_per_atom": 3.2, "centre_eV": -3.02, "lower_mark_eV": -7.9, "upper_mark_eV": -0.7}, "Ti 3d": {"electrons_per_atom": 2.9, "centre_eV": -2.37, "lower_mark_eV": -6.1, "upper_mark_eV": -0.6}, "Ni 3d": {"electrons_per_atom": 8.9, "centre_eV": -2.32, "lower_mark_eV": -4.2, "upper_mark_eV": -1.0}, "Pd 4d": {"electrons_per_atom": 9.1, "centre_eV": -4.01, "lower_mark_eV": -5.7, "upper_mark_eV": -1.9}, "As 4s": {"electrons_per_atom": 1.6, "centre_eV": -12.27, "lower_mark_eV": -13.2, "upper_mark_eV": -8.1}, "As 4p": {"electrons_per_atom": 3.8, "centre_eV": -4.44, "lower_mark_eV": -6.6, "upper_mark_eV": -1.4}}, "states_at_the_fermi_level_per_eV_per_atom": 0.18, "mean_states_per_eV_per_atom_in_ranges_from_the_fermi_level": {"−1.5 to 0 eV": 0.63, "−0.3 to 0 eV": 0.18, "0 to 0.3 eV": 0.54, "0 to 1.5 eV": 0.62}, "shares_at_the_fermi_level_percent": {"Ni 3d": 28, "Ti 3d": 21, "Zr 4d": 16, "Hf 5d": 13, "As 4p": 12, "Pd 4d": 3, "As 4s": 1, "the rest": 5}, "states_at_the_fermi_level_per_eV_per_atom_of_its_element": {"Hf 5d": 0.25, "Zr 4d": 0.33, "Ti 3d": 0.42, "Ni 3d": 0.18, "Pd 4d": 0.068, "As 4s": 0.005, "As 4p": 0.062}}, "structure": {"cell": {"a": 6.479, "b": 3.787, "c": 7.184, "beta": 90.99}, "sites": [["Hf", "1a", 0, 0, 0], ["Zr", "1a", 0.4941, 0, 0.8497], ["Ti", "1b", 0.9403, 0.5, 0.3757], ["Ni", "1a", 0.0769, 0, 0.6267], ["Ni", "1a", 0.6162, 0, 0.2352], ["Ni", "1b", 0.8319, 0.5, 0.7409], ["Pd", "1b", 0.3192, 0.5, 0.1282], ["As", "1a", 0.2216, 0, 0.3331], ["As", "1a", 0.7125, 0, 0.5476], ["As", "1b", 0.2059, 0.5, 0.7765], ["As", "1b", 0.7142, 0.5, 0.0629]], "relaxed_in": "r²SCAN", "starting_structure": "a calculated one from the Open Quantum Materials Database"}, "ground_state": {"method": "r²SCAN", "program": "our DFT code", "energy_above_hull_meV_per_atom": 39, "magnetic_order": "none"}, "notes_on_the_results": {"notes": ["Part of Hf 5d lies far down, among the s bands, which pull its lower mark down to −8.7 eV, so that isn't given as a value.", "Within 1.5 eV of the Fermi level the density of states, per eV and atom and averaged over about 0.1 eV, is highest (1.03) at −0.70 eV. Within 1.5 eV of the Fermi level it is lowest (0.16) at −0.05 eV."]}, "run_times": {"this_property": ["Our DFT code, r²SCAN single point with density of states (11 atoms, 270 k-points, 1,530-point k-mesh for the density of states): 2.5 min on 16 vCPUs (Intel Xeon)."]}}